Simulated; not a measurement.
{"formula": "RbPbNpCl6", "space_group": "P-31c", "property": "Mössbauer parameters", "of": {"nucleus": "237Np"}, "method": {"name": "r²SCAN", "program": "dft", "known_error": "In our tests its isomer shifts missed 6 measured ones by 6 mm/s on average, of a range of 92."}, "notes": ["The parameters are for atoms at rest. They are calculated with harder PAW data than usual. Velocities are for the γ ray of 59.54 keV. They are calculated without the U, on the structure and in the magnetic order that r²SCAN+U gave. The coupling is eQVzz, for the ground level's tabulated quadrupole moment Q of +3886 mb (Stone, IAEA, INDC(NDS)-0833, 2021).", "The isomer shift is against NpAl₂, from the density at the nucleus by a straight line that is fitted to the measured shifts of 6 sites. So few sites, of which only one is in a metal, make the known error itself unsure. The one of Np(VI) was missed by 16 mm/s when it was left out of the fit. We haven't compared this nucleus's calculated couplings with measured ones.", "Spin–orbit coupling is left out, which can move the gradients at and beside Pb and Np. In our tests it moved some heavy elements' by next to nothing, and Bi's in Bi₂Se₃ by over half.", "The gradients are those of the magnetic state, whose order, uneven filling of the orbitals or slight distortion can give a site a gradient or an asymmetry that the structure's symmetry forbids.", "The remaining notes are on the crystal's structure and ground state.", "The ground state's moments on neptunium are the spins alone, without the orbital moments that spin–orbit coupling brings. The real moments on neptunium, and their order, may be quite different, or they may vanish.", "With spin–orbit coupling a gap in r²SCAN+U is usually too narrow, so it needn't be nearer the real one than the gap without.", "r²SCAN+U can choose the wrong magnetic order, or give one to a crystal that really has none."], "caution": "The crystal's structure or ground state is in some doubt; see the notes after the results.", "values": {"sites": {"Np": {"isomer_shift_mm_per_s": 30, "quadrupole_coupling_mm_per_s": null}}}, "structure": {"cell": {"a": 7.42, "c": 13.82}, "sites": [["Rb", "2b", 0, 0, 0], ["Pb", "2c", "1/3", "2/3", 0.25], ["Np", "2d", "2/3", "1/3", 0.25], ["Cl", "12i", 0.0142, 0.3776, 0.6354]], "relaxed_in": "r²SCAN+U (U = 1 eV on Np)", "starting_structure": "a calculated one from the Alexandria database"}, "ground_state": {"method": "r²SCAN+U", "program": "dft", "energy_above_hull_meV_per_atom": 50, "magnetic_order": "ferromagnetic", "kind_of_order_is_decided_in_this_method": false}, "notes_on_the_results": {"notes": ["At Np the calculation gives a quadrupole coupling eQVzz of −5.24 mm/s, from Vzz = −2.68 along c and η = 0, with Vzz in 10²¹ V/m².", "No quadrupole coupling is given as a value, since the f shell may be partly filled, and this calculation can't be relied on for which of its orbitals are filled.", "No hyperfine field is given, since at Np it usually comes mostly from the 5f electrons' orbital moment, which needs spin–orbit coupling.", "The remaining notes are on the crystal's structure and ground state.", "The magnetic order is undecided, since the lowest states are too close to rank with confidence. The spins lie 7.4 Å or more apart and hardly couple, so they would be paramagnetic at all but the lowest temperatures.", "The electrons with a U may settle in several states, and this is the lowest that a search found in this cell."]}, "run_times": {"this_property": ["r²SCAN single point (18 atoms, 18 k-points, spin-polarised): 86 s on 4 vCPUs (Intel Xeon).", "r²SCAN single point (18 atoms, 75 k-points, spin-polarised): 39 s on 16 vCPUs (Intel Xeon).", "r²SCAN single point with electric field gradients (18 atoms, 75 k-points, spin-polarised, 800 eV cutoff): 1.7 min on 16 vCPUs (Intel Xeon).", "Together these used 44 vCPU-minutes."]}}